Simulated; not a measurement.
{"series": "Ir(CH2CHCHCH2)(Cp)* + O* → Ir(CH2CHCCH2)(Cp)* + OH* (Cp is cyclopentadienyl, C5H5) on Ir(211)", "what_changes": "the layer that covers the face", "about": "These values are gathered from the members' own records, and the series may have further members that aren't given here. A pair of members is compared in the methods that have both. The methods disagree on it if two put it in opposite orders, each by more than any stated margin, and it's otherwise too close to tell if one is within that margin. Signs are counted likewise. A percentage is null where the mean size is within the margin. Agreement between methods doesn't show that they're right.", "quantities": [{"quantity": "the top above the reactants, in eV", "methods_and_checks": ["Plane-wave PAW DFT. rev-vdW-DF2 made the structures and vibrations, from starts that learned potentials proposed, and r²SCAN+rVV10, optB88-vdW and RPBE are single points on those structures. optB88-vdW is close kin to rev-vdW-DF2, so their agreement shows little. RPBE has no dispersion, so it binds large fragments too weakly, to the slab and to each other. A star marks what is adsorbed. Energies are electronic, with no zero-point energy unless they say so. PET-MAD ran with D3 dispersion. A covered cell keeps its whole layer, and no barrier to getting through that is counted. Against 15 barriers of small molecules on Ru, Rh, Ir and NiAl, derived from measurements (three are those of functionals that match molecular beams, one of them RPBE), the mean absolute error was 0.41 eV (46% of the mean size) in rev-vdW-DF2, 0.50 (55%) in r²SCAN+rVV10, 0.35 (39%) in optB88-vdW and 0.16 (18%) in RPBE. On average rev-vdW-DF2 put the 7 from the gas 0.56 eV (77%) too low, the 5 splittings on the surface 0.29 eV (31%) too low and the 3 recombinations 0.28 eV (22%) too high. In rev-vdW-DF2, 29 differences between them of over 0.2 eV (0.87 on average) were 58% off, and 86% had the right sign. So rev-vdW-DF2 missed our pass mark (0.2 eV and 25%, with differences under 50% off and 85% right in sign). RPBE met it. Trends between faces are barely tested. No measured case had a halogen, a precursor or a large ligand, or was on Mo or a silicide. That check is of clean faces. Among spectators only two values were checked, water's binding among O on Ru and CO's barrier to burning among O on Rh (with 0.44 of a layer, against the measured 0.5), and the mean absolute error was 0.18 eV (20% of the mean size) in rev-vdW-DF2, 0.33 (37%) in r²SCAN+rVV10, 0.18 (21%) in optB88-vdW and 0.27 (30%) in RPBE. These are too few for a pass."], "members": [{"member": "none", "rev-vdW-DF2": 1.7, "r²SCAN+rVV10": 1.83, "optB88-vdW": 1.78, "RPBE": 1.85}, {"member": "O*, 14 in the cell, or 7.7 a nm²", "rev-vdW-DF2": 1.23, "r²SCAN+rVV10": 1.23, "optB88-vdW": 1.34, "RPBE": 1.39}], "agreement": {"margin": 0.05, "all methods but RPBE": {"on_each_member's_sign": {"agree": 2, "disagree": 0}, "on_each_pair's_order": {"agree": 1, "disagree": 0}}, "all methods": {"on_each_member's_sign": {"agree": 2, "disagree": 0}, "on_each_pair's_order": {"agree": 1, "disagree": 0}}, "r²SCAN+rVV10 against rev-vdW-DF2": {"on_each_member's_sign": {"agree": 2, "disagree": 0}, "on_each_pair's_order": {"agree": 1, "disagree": 0}, "mean_difference": 0.065, "mean_absolute_difference_as_percent_of_the_mean_size": 4.4, "mean_absolute_difference_in_changes_between_members_as_percent_of_their_mean_size": 27.7}, "optB88-vdW against rev-vdW-DF2": {"on_each_member's_sign": {"agree": 2, "disagree": 0}, "on_each_pair's_order": {"agree": 1, "disagree": 0}, "mean_difference": 0.095, "mean_absolute_difference_as_percent_of_the_mean_size": 6.5, "mean_absolute_difference_in_changes_between_members_as_percent_of_their_mean_size": 6.4}, "RPBE against rev-vdW-DF2": {"on_each_member's_sign": {"agree": 2, "disagree": 0}, "on_each_pair's_order": {"agree": 1, "disagree": 0}, "mean_difference": 0.155, "mean_absolute_difference_as_percent_of_the_mean_size": 10.6, "mean_absolute_difference_in_changes_between_members_as_percent_of_their_mean_size": 2.1}}}]}